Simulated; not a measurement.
{"formula": "TaPt9Sn2", "space_group": "P4/mmm", "property": "Mössbauer parameters", "of": {"nucleus": "119Sn"}, "method": {"name": "r²SCAN", "program": "dft", "known_error": "In our tests its isomer shifts missed 27 measured ones by 0.12 mm/s on average, and its splittings were typically a quarter off, and too large for tin(II)."}, "notes": ["The parameters are for atoms at rest. Velocities are for the γ ray of 23.87 keV. The splitting has the sign of eQVzz, for the excited level's tabulated quadrupole moment Q of −132 mb (Stone, IAEA, INDC(NDS)-0833, 2021).", "The isomer shift is against CaSnO₃ or SnO₂, from the density at the nucleus by a straight line that is fitted to the measured shifts of 27 sites. How well it ranks similar crystals hasn't been tested.", "Spin–orbit coupling is left out, which can move the gradients at and beside Ta, Pt and Sn. In our tests it moved some heavy elements' by next to nothing, and Bi's in Bi₂Se₃ by over half."], "values": {"sites": {"Sn": {"isomer_shift_mm_per_s": 1.37, "quadrupole_splitting_mm_per_s": -0.11, "Vzz_1e21_V_per_m2": 1.31, "asymmetry": 0, "Vzz_axis": "along c"}}}, "structure": {"cell": {"a": 4, "c": 12.095}, "sites": [["Ta", "1a", 0, 0, 0], ["Pt", "1c", 0.5, 0.5, 0], ["Pt", "2e", 0, 0.5, 0.5], ["Pt", "2h", 0.5, 0.5, 0.3285], ["Pt", "4i", 0, 0.5, 0.1572], ["Sn", "2g", 0, 0, 0.3354]], "relaxed_in": "r²SCAN", "starting_structure": "a guess, made by putting other elements into a known structure and scaling its cell"}, "ground_state": {"method": "r²SCAN", "program": "dft", "energy_above_hull_meV_per_atom": 14, "magnetic_order": "none"}, "notes_on_the_results": {"notes": ["By Löwdin's projections, Sn's valence shell holds 1.43 s and 2.66 p electrons, of which the p orbital along the axis of Vzz holds 0.90 electrons, and the two across it 0.88 each on average. These counts move charge from anions to cations, so they compare only between sites with like neighbours, and to about 0.03 electron. In our tests an imbalance of under 0.2 electron followed the gradient poorly. In a few test crystals an s electron was worth about +3.6 mm/s of shift, and a p electron −0.4."]}, "run_times": {"this_property": ["r²SCAN single point with electric field gradients (12 atoms, 968 k-points): 20 s on 16 vCPUs (Intel Xeon).", "r²SCAN single point with electric field gradients (12 atoms, 432 k-points): 32 s on 4 vCPUs (Intel Xeon).", "r²SCAN single point (12 atoms, 432 k-points): 37 s on 4 vCPUs (Intel Xeon).", "Together these used 9.9 vCPU-minutes."]}}